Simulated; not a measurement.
{"material": "amorphous SiO₂/largely crystalline HfO₂ with an oxide layer of 75% Ta and 25% Pm", "family": "dipole layers between amorphous silica and largely crystalline hafnia", "design": {"dopant": "Pm", "codopant": "Ta", "share": 75}, "added_cations_1e14_per_cm2": {"Pm": 1.81, "Ta": 5.44}, "method": "Learned potentials made this structure. NEP89 quenched the two films, and PET-MAD relaxed them, and then, with every mass set to 25 u, melted the middle of the stack at 5000 K, held it at 3200 K for 4.5 ps, cooled it to 1400 K in 9 ps and then to 100 K, and relaxed it. r²SCAN in our DFT code at 500 eV (PAW, Γ point, dipole correction) then relaxed it for up to 12 steps, towards 0.12 eV/Å. Atoms tagged 0 stayed where the potentials put them, and those tagged 2 moved as one body. The undoped stacks' and crystalline oxides' values were calculated beforehand in our DFT code, with the same PAW files. A threshold shift is the vacuum step of a blank, which is the same stack with a layer of HfO₂, less this stack's. The learned potential is poor for open 4f shells, so it melted La in place of Pm, and only the DFT relaxation tells the two apart. There Pm is trivalent, with its 4f electrons held in the core, so their levels are left out of the gap.", "check_against_measurements": "This method missed its check: for six elements, differences between mean shifts were 0.32 V off, where 0.25 was allowed and predicting no change gives 0.44. That supports a large change's direction, and not its size. The other quantities are unchecked. No measured shift was compared for Pm.", "limits": "There is no silicon channel, gate metal or fixed charge, and the layer was put at the interface by hand. The potentials have no explicit long-range electrostatics. PET-MAD's energies favour large dipoles more than r²SCAN's do, so it probably exaggerates differences between layers. The slab's free faces can set its gap. The melt's height is fixed by an assumed volume for each oxide, which the added thickness mostly repeats.", "note": "This is one small glass. Its step scatters from glass to glass by 0.6 to 1.2 V, depending on the layer, so only the mean of many is a prediction. A state's shares are as our DFT code divides it among the atoms, and another division would give other shares.", "caution": "Some of these results are doubtful; see the notes after them.", "zero_of_the_shifts": "The blank only adds HfO₂ to HfO₂, which should shift nothing, yet its vacuum step lies 0.26 ± 0.05 V from that of the stack with no layer, for an unknown cause. So the zero of these shifts is unsure by about that much, and those from the blank were mostly more negative than the measured ones. This layer's mean shift is negative from the blank and positive from the stack with no layer, so the calculation doesn't show which way it moves a threshold.", "threshold_shift_of_all_cells_V": {"mean": -0.23, "standard_error": 0.068, "cells": 128, "mean_from_the_stack_with_no_layer": 0.035}, "r2SCAN": {"vacuum_step_hafnia_less_silica_eV": -2.133, "slab_gap_eV": 3.782, "highest_filled_state_shares": {"O": 0.96, "Si": 0.02, "Hf": 0.02, "Ta": 0.0, "Pm": 0.01}, "lowest_empty_state_shares": {"O": 0.36, "Si": 0.0, "Hf": 0.13, "Ta": 0.51, "Pm": 0.0}, "threshold_shift_V": 0.21, "largest_force_left_eV_per_angstrom": 0.07, "dopants": {"Pm": {"effective_coordination_number": 5.33, "oxygen_bond_angstrom": 2.411, "share_of_its_oxygens_on_Si": 0.27, "share_of_its_oxygens_on_Hf": 0.55}, "Ta": {"effective_coordination_number": 5.18, "oxygen_bond_angstrom": 1.962, "share_of_its_oxygens_on_Si": 0.31, "share_of_its_oxygens_on_Hf": 0.55}}, "Si_O_Si_bridges": 38, "oxygens_on_one_Si": 20, "O_O_bonds": 0}, "structure_from_the_learned_potentials": {"cell_angstrom": [10.5, 10.5, 30.0], "elements": "O O O O O Si O Si O O O O Si O Si O Si O Si O O O O Si O Si Si Si O Si O O O Si O Si Si O Si Si O O Si O O Si O Si O O O O O O O Si Si O O O O Si O O O O O O Si O O Si O O O O Hf O Hf Hf Hf Hf O O O O O O O Hf O O O O O O Hf O Hf Hf O O O O O O Hf O O O O Hf O Hf O O O Hf O Hf O O O O Hf O O O O O Hf Hf Hf O O Hf Hf O O Hf O Hf Hf Hf Ta Ta O O O O O O O O O Ta Ta O O O O Ta O O O Pm Ta Pm O O", "tags": "11101000101010011001111111101001000111111101001000110011101000000100001011211122222121222121112122121111212211212121222222112212221211111211211211111111111111111111111111", "positions_angstrom": [[3.487, 2.186, 9.932], [2.28, 7.938, 10.258], [5.618, 8.143, 10.913], [7.817, 4.798, 8.205], [9.629, 5.378, 13.167], [1.522, 1.25, 6.455], [5.402, 3.393, 7.948], [4.64, 0.647, 6.586], [7.808, 0.611, 13.885], [2.52, 8.545, 5.634], [4.298, 4.78, 9.959], [1.077, 5.396, 6.935], [4.209, 0.753, 9.6], [9.558, 6.74, 8.166], [8.636, 4.002, 7.049], [9.594, 0.85, 9.552], [1.405, 2.001, 15.966], [3.071, 0.876, 6.34], [10.462, 2.067, 8.808], [4.021, 0.608, 18.87], [0.398, 3.31, 16.101], [7.307, 6.676, 9.634], [6.695, 9.864, 18.75], [9.441, 6.332, 11.9], [9.186, 1.728, 11.887], [7.152, 4.719, 17.27], [3.231, 2.08, 13.386], [1.106, 8.886, 6.352], [5.78, 5.737, 11.814], [4.436, 5.568, 5.953], [0.708, 10.421, 5.892], [0.755, 2.74, 10.042], [4.964, 9.688, 5.952], [10.241, 6.297, 6.747], [1.336, 2.779, 5.849], [7.835, 9.59, 13.179], [5.083, 9.396, 11.804], [8.482, 9.795, 11.66], [2.175, 2.728, 10.801], [9.595, 0.357, 11.119], [2.259, 2.338, 14.637], [9.42, 5.451, 10.498], [2.011, 4.146, 6.481], [9.577, 2.612, 14.225], [1.316, 8.785, 7.978], [4.153, 4.334, 8.433], [3.519, 9.169, 12.242], [5.995, 3.208, 6.424], [0.04, 7.7, 5.969], [4.352, 5.691, 7.574], [0.844, 0.529, 16.073], [0.552, 10.104, 11.555], [7.597, 3.036, 6.318], [9.241, 5.176, 6.08], [2.965, 10.237, 9.474], [8.436, 2.031, 13.292], [6.657, 6.908, 11.088], [9.753, 3.099, 7.79], [6.202, 9.399, 13.015], [5.626, 4.54, 5.559], [3.855, 8.33, 7.873], [4.02, 8.399, 6.244], [4.667, 7.1, 5.508], [5.421, 1.825, 5.82], [1.115, 1.322, 8.0], [5.139, 0.238, 10.841], [2.792, 3.655, 7.834], [5.012, 0.698, 8.17], [2.661, 8.774, 8.896], [3.067, 4.83, 5.439], [2.255, 1.768, 12.125], [8.626, 5.834, 9.135], [9.444, 3.288, 20.852], [5.736, 5.125, 20.737], [2.254, 2.103, 24.559], [0.753, 0.926, 19.032], [4.112, 9.582, 20.417], [5.79, 5.663, 17.204], [7.503, 8.501, 24.132], [2.252, 5.915, 23.037], [0.503, 8.502, 24.135], [0.503, 3.25, 24.134], [7.504, 7.028, 22.744], [2.377, 0.493, 20.842], [0.502, 9.752, 22.55], [7.991, 7.098, 12.033], [0.504, 1.779, 22.745], [5.754, 7.356, 24.558], [0.504, 4.502, 22.552], [7.135, 9.053, 20.551], [9.251, 9.795, 24.506], [2.214, 8.454, 20.39], [3.079, 5.518, 18.518], [8.148, 5.088, 18.512], [9.252, 2.103, 24.558], [0.219, 3.473, 18.729], [4.004, 8.501, 24.136], [7.502, 1.778, 22.744], [4.378, 4.136, 17.093], [5.752, 5.914, 23.036], [8.682, 7.914, 17.141], [2.235, 3.19, 20.497], [7.262, 7.414, 19.301], [9.28, 8.58, 20.404], [2.253, 7.354, 24.561], [9.256, 5.778, 20.83], [5.752, 0.665, 23.034], [9.253, 7.354, 24.56], [4.208, 3.169, 18.971], [0.094, 5.821, 16.0], [4.001, 4.5, 22.553], [0.515, 9.697, 20.32], [7.502, 9.752, 22.549], [1.196, 4.797, 17.223], [4.001, 9.751, 22.551], [6.39, 3.314, 17.54], [2.25, 9.796, 24.509], [2.252, 0.666, 23.035], [0.503, 7.029, 22.745], [9.253, 0.666, 23.033], [5.753, 2.105, 24.559], [5.752, 4.546, 24.511], [9.424, 0.605, 20.786], [8.504, 1.296, 17.986], [7.503, 3.25, 24.135], [4.003, 1.778, 22.746], [2.22, 5.746, 20.947], [4.003, 7.027, 22.748], [7.501, 4.502, 22.551], [2.25, 4.545, 24.512], [7.632, 4.396, 20.448], [9.253, 5.915, 23.036], [6.444, 1.309, 18.33], [6.138, 0.734, 16.437], [2.39, 2.528, 17.299], [5.899, 1.725, 14.716], [3.812, 4.612, 20.39], [9.252, 4.544, 24.508], [3.953, 8.302, 18.556], [9.552, 4.474, 14.879], [5.753, 9.796, 24.508], [0.486, 4.613, 20.447], [9.198, 7.184, 18.912], [4.003, 3.25, 24.136], [2.932, 6.919, 14.961], [1.648, 8.604, 11.97], [5.748, 0.297, 20.93], [0.56, 8.572, 18.542], [4.806, 3.126, 15.526], [0.199, 7.374, 11.859], [0.564, 6.016, 18.822], [4.183, 3.379, 12.916], [4.474, 7.672, 15.378], [8.702, 8.753, 14.225], [7.414, 2.524, 19.804], [2.586, 1.764, 19.219], [4.029, 4.932, 11.897], [2.3, 4.249, 11.331], [4.347, 0.978, 13.757], [2.029, 7.517, 16.725], [1.705, 8.165, 13.979], [2.287, 7.465, 18.651], [5.424, 8.199, 20.915], [2.889, 5.152, 15.948], [7.083, 2.888, 13.49], [10.403, 8.869, 15.836], [9.492, 1.958, 19.406], [6.259, 8.166, 17.206], [3.299, 6.133, 13.186], [7.892, 4.744, 15.864]]}, "structure_after_r2SCAN": {"cell_angstrom": [10.5, 10.5, 30.0], "elements": "O O O O O Si O Si O O O O Si O Si O Si O Si O O O O Si O Si Si Si O Si O O O Si O Si Si O Si Si O O Si O O Si O Si O O O O O O O Si Si O O O O Si O O O O O O Si O O Si O O O O Hf O Hf Hf Hf Hf O O O O O O O Hf O O O O O O Hf O Hf Hf O O O O O O Hf O O O O Hf O Hf O O O Hf O Hf O O O O Hf O O O O O Hf Hf Hf O O Hf Hf O O Hf O Hf Hf Hf Ta Ta O O O O O O O O O Ta Ta O O O O Ta O O O Pm Ta Pm O O", "tags": "11101000101010011001111111101001000111111101001000110011101000000100001011211122222121222121112122121111212211212121222222112212221211111211211211111111111111111111111111", "positions_angstrom": [[3.497, 2.238, 9.871], [2.365, 7.924, 10.25], [5.749, 8.268, 10.909], [7.817, 4.798, 8.205], [9.91, 5.416, 12.982], [1.522, 1.25, 6.455], [5.402, 3.393, 7.948], [4.64, 0.647, 6.586], [7.728, 0.914, 13.771], [2.52, 8.545, 5.634], [4.335, 4.84, 9.938], [1.077, 5.396, 6.935], [4.206, 0.788, 9.584], [9.558, 6.74, 8.166], [8.636, 4.002, 7.049], [9.542, 0.923, 9.54], [1.519, 2.417, 15.833], [3.071, 0.876, 6.34], [10.462, 2.067, 8.808], [4.152, 1.208, 18.592], [0.57, 3.77, 15.952], [7.33, 6.686, 9.647], [6.768, 10.442, 18.492], [9.552, 6.418, 11.802], [9.371, 1.86, 11.926], [7.314, 5.323, 17.02], [3.31, 2.282, 13.294], [1.106, 8.886, 6.352], [5.778, 5.874, 11.816], [4.436, 5.568, 5.953], [0.708, 10.421, 5.892], [0.775, 2.756, 10.022], [4.964, 9.688, 5.952], [10.241, 6.297, 6.747], [1.336, 2.779, 5.849], [7.856, 9.869, 13.149], [5.156, 9.5, 11.786], [8.466, 9.985, 11.618], [2.203, 2.799, 10.752], [9.634, 0.483, 11.107], [2.35, 2.724, 14.492], [9.49, 5.486, 10.45], [2.011, 4.146, 6.481], [9.605, 2.77, 14.316], [1.316, 8.785, 7.978], [4.153, 4.334, 8.433], [3.596, 9.265, 12.216], [5.995, 3.208, 6.424], [0.04, 7.7, 5.969], [4.352, 5.691, 7.574], [0.963, 0.941, 15.949], [0.595, 10.229, 11.46], [7.597, 3.036, 6.318], [9.241, 5.176, 6.08], [2.97, 10.245, 9.485], [8.538, 2.272, 13.252], [6.728, 6.99, 11.105], [9.753, 3.099, 7.79], [6.254, 9.539, 13.013], [5.626, 4.54, 5.559], [3.855, 8.33, 7.873], [4.02, 8.399, 6.244], [4.667, 7.1, 5.508], [5.421, 1.825, 5.82], [1.115, 1.322, 8.0], [5.163, 0.339, 10.828], [2.792, 3.655, 7.834], [5.012, 0.698, 8.17], [2.661, 8.774, 8.896], [3.067, 4.83, 5.439], [2.337, 1.846, 12.078], [8.626, 5.834, 9.135], [9.586, 4.015, 20.615], [5.882, 5.83, 20.419], [2.42, 2.902, 24.256], [0.878, 1.605, 18.814], [4.291, 10.238, 20.128], [5.977, 6.296, 16.965], [7.67, 9.3, 23.829], [2.418, 6.713, 22.734], [0.67, 9.301, 23.832], [0.67, 4.049, 23.832], [7.67, 7.826, 22.441], [2.552, 1.207, 20.584], [0.669, 10.551, 22.247], [8.089, 7.13, 12.024], [0.67, 2.578, 22.442], [5.921, 8.155, 24.256], [0.67, 5.301, 22.249], [7.339, 9.748, 20.283], [9.418, 10.594, 24.203], [2.384, 9.202, 20.136], [3.251, 6.073, 18.254], [8.346, 5.74, 18.217], [9.419, 2.902, 24.255], [0.349, 4.122, 18.477], [4.17, 9.299, 23.833], [7.669, 2.577, 22.441], [4.571, 4.732, 16.884], [5.919, 6.713, 22.734], [8.794, 8.534, 16.939], [2.371, 3.908, 20.24], [7.428, 8.023, 19.125], [9.448, 9.287, 20.132], [2.419, 8.153, 24.258], [9.434, 6.508, 20.543], [5.919, 1.464, 22.731], [9.42, 8.153, 24.257], [4.392, 3.742, 18.774], [0.184, 6.268, 15.717], [4.168, 5.299, 22.25], [0.666, 10.404, 20.034], [7.669, 10.55, 22.246], [1.329, 5.387, 16.959], [4.168, 10.549, 22.248], [6.53, 3.952, 17.376], [2.417, 10.594, 24.206], [2.419, 1.464, 22.732], [0.67, 7.828, 22.442], [9.42, 1.465, 22.73], [5.919, 2.904, 24.256], [5.919, 5.345, 24.208], [9.551, 1.306, 20.546], [8.559, 1.901, 17.845], [7.669, 4.049, 23.832], [4.17, 2.577, 22.443], [2.404, 6.54, 20.591], [4.169, 7.826, 22.445], [7.667, 5.3, 22.248], [2.416, 5.344, 24.209], [7.784, 5.15, 20.159], [9.42, 6.714, 22.733], [6.48, 1.946, 18.261], [6.203, 1.41, 16.352], [2.543, 2.984, 17.096], [5.962, 2.232, 14.581], [3.972, 5.286, 20.103], [9.419, 5.343, 24.205], [4.142, 8.81, 18.365], [9.667, 4.723, 14.742], [5.92, 10.595, 24.205], [0.648, 5.28, 20.165], [9.37, 7.836, 18.683], [4.17, 4.049, 23.833], [3.054, 7.364, 14.782], [1.697, 8.745, 11.893], [5.933, 1.089, 20.564], [0.734, 9.174, 18.303], [4.951, 3.73, 15.318], [0.24, 7.533, 11.768], [0.718, 6.642, 18.551], [4.271, 3.555, 12.783], [4.601, 8.106, 15.207], [8.841, 9.142, 14.159], [7.567, 3.258, 19.6], [2.75, 2.414, 18.995], [4.004, 5.132, 11.82], [2.313, 4.328, 11.277], [4.436, 1.245, 13.781], [2.153, 7.968, 16.551], [1.682, 8.537, 13.894], [2.434, 8.032, 18.495], [5.638, 8.945, 20.747], [3.026, 5.632, 15.721], [7.264, 3.257, 13.332], [10.562, 9.318, 15.662], [9.586, 2.656, 19.174], [6.404, 8.692, 17.066], [3.256, 6.464, 13.019], [8.005, 5.251, 15.598]]}, "notes_on_the_results": {"known_limit": "Where our DFT code holds a lanthanide's 4f shell in the core, it uses pslibrary's PAW files with an added f projector. That projector was set by agreement with VASP, so a repeat in VASP isn't wholly independent. "}, "run_times": ["melt and quench of 2 cells with the learned potential PET-MAD, 64 runs (170 atoms): 2,063 to 6,745 s each on 4 vCPUs (AMD EPYC, Intel Xeon).", "r²SCAN relaxation in our DFT code, 128 runs (170 atoms): 132 to 729 s each on 16 vCPUs (AMD EPYC, Intel Xeon).", "HSE06 single point in our DFT code, 4 runs (170 atoms): 686 to 1,830 s each on 16 vCPUs (AMD EPYC, Intel Xeon)."]}